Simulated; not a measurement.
{"property": "adsorption energy beyond DFT", "adsorbate": "NH3", "adsorbate_name": "ammonia", "adsorbate_formula": "H3N", "surface": "TiN(111), with a full layer of O in the places of the next N", "series": ["Adsorption of the hydrides of C, N, O and F on TiN(111), with a full layer of O in the places of the next N, changing the element", "Adsorption of the hydrides of group 15 on TiN(111), with a full layer of O in the places of the next N, changing the element", "Adsorption of ammonia and the methylamines on TiN(111), with a full layer of O in the places of the next N, changing the number of methyl groups", "Adsorption of ammonia and the primary amines, RNH2, on TiN(111), with a full layer of O in the places of the next N, changing the group R", "Adsorption of NHx on TiN(111), with a full layer of O in the places of the next N, changing the number of H", "Adsorption of NH3 on TiN(111), changing how the surface is ended"], "definition": "The energy of the slab with one adsorbate, less those of the relaxed clean slab and the free adsorbate, so that a negative one means binding. It has no zero-point, thermal or spin–orbit term.", "slab": "The slab was cut from the bulk crystal, with 7 atomic layers, of which 4 are Ti. The lowest 3 are held at the bulk's places. A held layer of O covers its back. Its cell has 48 Ti, 36 N and 24 O, and one adsorbate on one side, which is 1.08 per nm².", "structures": "A value beyond DFT is from single points on r²SCAN+rVV10's lattice and structures, and not at its own minimum. The structure with the adsorbate is the lowest found in which it stays whole, from poses that learned potentials proposed. Its N is bonded to 1 Ti of the surface.", "methods": {"RPA": "Exact exchange and the RPA's correlation on PBEsol's orbitals, with PAW, cutoffs of 570 eV for the orbitals and 200 eV for the response, and the DFT code's own corrections for that cutoff and for the mesh. It takes the whole slab, without spin, in a cell 24 Å high, with a shifted 2×2 mesh, and the free adsorbate in a box. The slab has Fermi–Dirac smearing of 0.1 eV.", "the functionals": "Plane-wave PAW DFT, with a dipole correction and Gaussian smearing of 0.2 eV, extrapolated to none. r²SCAN+rVV10 relaxed the slabs at a cutoff of 570 eV with a shifted 2×2 mesh, and their energies are single points with a shifted 3×3 mesh. rev-vdW-DF2, vdW-DF2 and RPBE each relaxed the lowest structure and its references again, with no search of its own (so a looser form may be lower in it) and with the slab scaled to its own lattice, at 510 eV (570 for vdW-DF2). The free adsorbate is in a box, at Γ with 0.01 eV of smearing. The DFT code's cutoffs are the middle of a smooth edge, and its single points have its search for lower electronic states. The slab's runs have no spin."}, "known_errors": {"beyond DFT": "This sort of face and adsorbate is unchecked against measurements. In tests of convergence alone, a finer mesh or a higher response cutoff moved the RPA by 0.01 eV (1%) on average.", "the functionals": "This sort of face wasn't checked against measurements. On others r²SCAN+rVV10 mostly bound small adsorbates too strongly, with mean errors of 23% for atoms, radicals and CO on bare metals, 31% for other molecules there and 41% on bare conducting compounds. Against the RPA on its own structures, on Cu, Ru, Mo and TiN, r²SCAN+rVV10 bound molecules more strongly by 0.42 eV on average (44%, in 38 cases), and atoms and radicals by 0.45 eV (12%, in 17). rev-vdW-DF2 did so by 21% and 13%. In 70 random cases, two searches that were at least as thorough as this one differed by over 0.05 eV in five (by up to 1.2 eV, or about 50%), and in a sixth only one of them found a minimum with the molecule whole. So a lower structure is missed in a few per cent or more. In 25 cases, 1.3 to 2 times the area moved the energy by 0.02 eV on average (1%), and 0.19 at most. On ten metallic faces two more held layers moved CO's and O's energies by 0.06 eV on average (2%), and by 0.13 at most."}, "notes": ["The full, ordered layer is an idealised ending."], "doubts": ["Some of these results are doubtful; see the notes after them."], "adsorption_energy_eV": {"RPA": -0.58, "r²SCAN+rVV10": -0.7, "rev-vdW-DF2": -0.61, "vdW-DF2": -1.09, "RPBE": -0.47}, "agreement": "All the methods agree on the sign.", "structure": {"about": "In Å, from the slab's nearest atom, with z along the outward normal.", "cell_ang": [[10.347, 0.0, 0.0], [-5.174, 8.961, 0.0], [0.0, 0.0, 26.0]], "adsorbate": ["N 0.00 0.00 2.21", "H -0.96 -0.01 2.56", "H 0.48 -0.83 2.56", "H 0.47 0.82 2.56"], "nearest_atoms_of_the_slab": ["Ti 0.00 0.00 0.00", "O -0.91 -1.57 0.33", "O -0.90 1.56 0.33", "O 1.81 0.00 0.33", "O -3.45 0.00 0.29", "O 1.72 -2.99 0.29", "O 1.72 2.99 0.28", "Ti -2.61 -1.49 -0.73", "Ti 2.60 -1.51 -0.73", "Ti 0.01 -3.00 -0.73"]}, "notes_on_the_results": {"doubts": ["In vdW-DF2 the adsorbate moved the slab otherwise than in r²SCAN+rVV10, by up to 0.8 Å.", "In RPBE the adsorbate moved the slab otherwise than in r²SCAN+rVV10, by up to 0.8 Å."]}, "run_times": ["the RPA on PBEsol's orbitals, in the DFT code, 2 runs (108 to 112 atoms): 158 to 159 s each on one H200.", "the RPA on PBEsol's orbitals, for the free adsorbate, in the DFT code (4 atoms): 13 s on one H100."]}